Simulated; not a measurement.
{"formula": "Tl2MnGeSe4", "space_group": "I-42m", "property": "Bader charges", "method": {"name": "r²SCAN+rVV10, with Bader's analysis of the density", "program": "our DFT code", "known_error": "In our tests on over 100 crystals, our DFT code's and VASP's mean charges of an element differed by 0.01 e in the median, and by about 0.3 e at most, in perchlorates, where our DFT code's match a calculation with all the electrons."}, "notes": ["A Bader charge is not an oxidation state: in a salt it's usually smaller, and in an alloy it also counts how the atoms share the space.", "Our own script averages the atoms' charges, and gives any maximum of the density on a bond between two like atoms of a non-metal or metalloid to those atoms.", "The values leave out spin–orbit coupling.", "The remaining notes are on the crystal's structure and ground state.", "Without a U, the gap in r²SCAN+rVV10 of a compound with moments on an open d shell can be several times too narrow.", "With spin–orbit coupling a gap in r²SCAN+rVV10 is usually too narrow, so it needn't be nearer the real one than the gap without.", "r²SCAN+rVV10 can choose the wrong magnetic order, or give one to a crystal that really has none."], "caution": "The crystal's structure or ground state is in some doubt; see the notes after the results.", "values": {"mean_charges_e": {"Tl": 0.57, "Mn": 1.12, "Ge": 1.01, "Se": -0.81}, "mean_basin_volumes_Å3": {"Tl": 27.1, "Mn": 15.0, "Ge": 15.3, "Se": 31.4}}, "structure": {"cell": {"a": 8.008, "c": 6.549}, "sites": [["Tl", "4c", 0, 0.5, 0], ["Mn", "2a", 0, 0, 0], ["Ge", "2b", 0, 0, 0.5], ["Se", "8i", 0.1635, 0.1635, 0.2713]], "relaxed_in": "r²SCAN+rVV10", "starting_structure": "a calculated one, made by putting other elements into a structure from the Materials Project or the Crystallography Open Database and relaxing it with the learned potential PET-OMat"}, "ground_state": {"method": "r²SCAN+rVV10", "program": "our DFT code", "energy_above_hull_meV_per_atom": 0, "magnetic_order": "antiferromagnetic"}, "notes_on_the_results": {"notes": ["The remaining notes are on the crystal's structure and ground state.", "In its magnetic order, a distortion shifts atoms by up to 0.01 Å, which is averaged out in the structure that is given."]}, "run_times": {"this_property": ["Our DFT code, r²SCAN+rVV10 single point with Bader charges (16 atoms, 108 k-points, spin-polarised): 62 s on 16 vCPUs (Intel Xeon)."]}}